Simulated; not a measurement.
{"formula": "GeSi", "space_group": "C2/m", "property": "elastic stiffness", "method": {"name": "r²SCAN, from the stresses under strains of about 1% with the atoms relaxed, at 0 K", "program": "dft", "known_error": "In our tests of r²SCAN on semiconductors and insulators without moments, the bulk modulus was typically 6% from the measured one (167 crystals), and the shear modulus 4%, mostly too high (57)."}, "notes": ["The constants are the independent ones, in Voigt's notation, with x along a and y in the plane of a and b.", "The first three moduli are a polycrystal's, as Hill's means of Reuss's and Voigt's bounds, and they give the sound speeds and the Debye temperature. The hydrostatic bulk modulus is a single crystal's, in the limit of zero pressure. The minimum conductivity is Cahill's estimate of what vibrations alone would carry in the same solid fully disordered, at high temperature, and isn't the crystal's.", "An elastically stable crystal can still have unstable vibrations."], "caution": "The crystal's structure or ground state is in some doubt; see the notes after the results.", "values": {"bulk_modulus_GPa": 78.8, "shear_modulus_GPa": 54.6, "young_modulus_GPa": 133, "poisson_ratio": 0.22, "elastically_stable": true, "elastic_constants_GPa": {"C11": 135, "C12": 42.9, "C13": 52.7, "C22": 167, "C23": 25.3, "C33": 166, "C44": 42.1, "C55": 60.7, "C66": 59.7, "C15": 0.4, "C25": 0.1, "C35": -0.9, "C46": 0.6}, "density_g_per_cm3": 3.81, "hydrostatic_bulk_modulus_GPa": 78.8, "bulk_modulus_bounds_GPa": [78.8, 78.9], "shear_modulus_bounds_GPa": [53.5, 55.7], "universal_anisotropy_index": 0.2, "bulk_over_shear_modulus": 1.44, "young_moduli_along_x_y_z_GPa": [111, 153, 145], "linear_compressibilities_along_x_y_z_per_TPa": [4.52, 4.24, 3.93], "longitudinal_sound_speed_km_per_s": 6.31, "transverse_sound_speed_km_per_s": 3.79, "mean_sound_speed_km_per_s": 4.19, "debye_temperature_K": 445, "minimum_lattice_thermal_conductivity_W_per_m_K": 0.99}, "structure": {"cell": {"a": 17.648, "b": 3.922, "c": 7.619, "beta": 90.57}, "sites": [["Ge", "4i", 0.0579, 0, 0.4107], ["Ge", "4i", 0.2999, 0, 0.254], ["Ge", "4i", 0.3698, 0, 0.9812], ["Si", "4i", 0.0565, 0, 0.083], ["Si", "4i", 0.2781, 0, 0.7481], ["Si", "4i", 0.3677, 0, 0.5248]], "relaxed_in": "r²SCAN", "starting_structure": "a calculated one from the Open Quantum Materials Database"}, "ground_state": {"method": "r²SCAN", "program": "dft", "energy_above_hull_meV_per_atom": 58, "magnetic_order": "none"}, "notes_on_the_results": {"notes": ["The remaining notes are on the crystal's structure and ground state.", "Another structure of this formula, one from the Materials Project in space group P2_1, lies 50 meV per atom below the crystal.", "At its size, the gap in r²SCAN is typically 20 to 40% too narrow, by our tests, and can be under half the real one."]}, "run_times": {"this_property": ["r²SCAN relaxation in a fixed cell for the elastic constants, 9 runs (12 atoms, 80 k-points): from 6 s to 15 s (both of those: 5 steps) on 16 vCPUs (AMD EPYC), summing to 88 s."]}}